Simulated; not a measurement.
{"formula": "RbK2Gd(PO4)2", "space_group": "P-3m1", "property": "electric field gradients and quadrupole couplings", "method": {"name": "r²SCAN", "program": "dft", "known_error": "In our tests on 74 crystals, none a known magnet or with a U, 83 quadrupole couplings lay typically 10% from the measured ones, but small ones can be far off, and in four salts with nearly degenerate d orbitals Fe's Mössbauer splittings were mostly 1.6 to 3 times too large."}, "notes": ["The gradients are for atoms at rest. Vzz is the tensor's principal value of largest size. A coupling is the size of eQVzz/h, for the isotope's tabulated quadrupole moment Q (Stone, IAEA, INDC(NDS)-0833, 2021). A site's number counts its element's sites in the structure's order.", "Spin–orbit coupling is left out, which can move the gradients at and beside Gd. In our tests it moved some heavy elements' by next to nothing, and Bi's in Bi₂Se₃ by over half.", "The gradient at Gd is less sure than the known error says: in our tests on three metals, Gd's was 0.4 to 1.6 times the measured one.", "The gradients are those of the magnetic state, whose order, uneven filling of the orbitals or slight distortion can give a site a gradient or an asymmetry that the structure's symmetry forbids. Where it makes a site's atoms differ, the largest is given. An NQR line leaves out the hyperfine field of that order, which would split it.", "The remaining notes are on the crystal's structure and ground state.", "The gap in r²SCAN is typically 20 to 30% too narrow, by our tests.", "r²SCAN can choose the wrong magnetic order, or give one to a crystal that really has none."], "caution": "The crystal's structure or ground state is in some doubt; see the notes after the results.", "values": {"sites": {"Rb": {"Vzz_1e21_V_per_m2": 0.0}, "K": {"Vzz_1e21_V_per_m2": -0.22, "asymmetry": 0.0, "Vzz_axis": "along c (towards a neighbouring O)", "isotope": "39K", "quadrupole_coupling_size_MHz": 0.319, "highest_NQR_line_MHz": 0.16}, "Gd": {"Vzz_1e21_V_per_m2": 2.46, "asymmetry": 0.0, "isotope": "155Gd", "quadrupole_coupling_size_MHz": 75.5, "highest_NQR_line_MHz": 37.8}, "P": {"Vzz_1e21_V_per_m2": -3.12, "asymmetry": 0.0}, "O1": {"Vzz_1e21_V_per_m2": 7.61, "asymmetry": 0.0, "isotope": "17O", "quadrupole_coupling_size_MHz": 4.71, "highest_NQR_line_MHz": 1.41}, "O2": {"Vzz_1e21_V_per_m2": 8.45, "asymmetry": 0.07, "isotope": "17O", "quadrupole_coupling_size_MHz": 5.23, "highest_NQR_line_MHz": 1.57}}}, "structure": {"cell": {"a": 5.707, "c": 7.738}, "sites": [["Rb", "1a", 0, 0, 0], ["K", "2d", "1/3", "2/3", 0.2715], ["Gd", "1b", 0, 0, 0.5], ["P", "2d", "1/3", "2/3", 0.7452], ["O", "2d", "1/3", "2/3", 0.9397], ["O", "6i", 0.1866, 0.8134, 0.6722]], "relaxed_in": "r²SCAN", "starting_structure": "a calculated one from the Open Quantum Materials Database"}, "ground_state": {"method": "r²SCAN", "program": "dft", "energy_above_hull_meV_per_atom": 11, "magnetic_order": "ferromagnetic", "kind_of_order_is_decided_in_this_method": false}, "notes_on_the_results": {"notes": ["At Rb, Vzz is under 0.005 in size, and is counted as zero.", "The remaining notes are on the crystal's structure and ground state.", "The magnetic order is undecided, since the lowest states are too close to rank with confidence."]}, "run_times": {"this_property": ["r²SCAN single point with electric field gradients (14 atoms, 240 k-points, spin-polarised): 18 s on 16 vCPUs (AMD EPYC)."]}}